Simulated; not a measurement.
{"formula": "Ba2MgIn3Ge4", "space_group": "P-4m2", "property": "plasma frequency and Fermi velocity", "method": {"name": "r²SCAN", "program": "The DFT code and BoltzTraP2 26.3.1", "known_error": "In our tests on 28 metals, its plasma frequencies missed the measured ones by 13% in the median and were mostly too high, most of all in the magnets Fe and FeSn, at 1.7 and 2.6 times the measured."}, "notes": ["BoltzTraP2 interpolated the bands from 525 irreducible k-points. The sums over the Fermi surface are at 300 K, without spin–orbit coupling. The plasma frequency is Drude's, unscreened. All electrons are taken to have one mean free path λ, which isn't calculated. Correlations that make electrons heavier are left out."], "structure": {"cell": {"a": 4.996, "c": 10.641}, "sites": [["Ba", "2g", 0, 0.5, 0.2629], ["Mg", "1a", 0, 0, 0], ["In", "1b", 0.5, 0.5, 0], ["In", "2g", 0, 0.5, 0.6204], ["Ge", "1c", 0.5, 0.5, 0.5], ["Ge", "1d", 0, 0, 0.5], ["Ge", "2g", 0, 0.5, 0.8748]], "relaxed_in": "r²SCAN", "starting_structure": "a calculated one from the Alexandria database"}, "values": {"plasma_frequency_eV": 4.59, "rms_fermi_velocity_1e5_m_per_s": 9.15, "resistivity_times_mean_free_path_1e-16_ohm_m2": 23.5, "lowest_plasma_frequency_eV": 1.07, "highest_plasma_frequency_eV": 5.57, "resistivity_times_mean_free_path_along_best_axis_1e-16_ohm_m2": 16.3, "resistivity_times_mean_free_path_along_worst_axis_1e-16_ohm_m2": 202}, "ground_state": {"method": "r²SCAN", "program": "dft", "energy_above_hull_meV_per_atom": 54, "magnetic_order": "none"}, "notes_on_the_results": {"notes": ["The plasma frequency is 5.57 eV in the ab plane and 1.07 along c, with a root mean square of 4.59. On their own k-mesh, these sums have 0.26 states per eV and atom at the Fermi level.", "The resistivity times λ is 16.3 × 10⁻¹⁶ Ω m² in the ab plane and 202 along c, with a harmonic mean of 23.5."]}, "run_times": {"this_property": ["r²SCAN single point with band energies (10 atoms, 192 k-points, bands at 40 k-points): 29 s on 4 vCPUs (AMD EPYC).", "r²SCAN single point with band energies, 6 runs (10 atoms, 192 k-points): from 16 s (bands at 92 k-points) to 28 s (bands at 320 k-points) on 16 vCPUs (AMD EPYC), summing to 2.3 min.", "BoltzTraP2, band interpolation and Boltzmann transport, 4 runs (10 atoms, 5 bands): from 4 s (92 irreducible k-points) to 8 s (525 irreducible k-points) on 4 vCPUs (AMD EPYC), summing to 23 s.", "Together these used 41 vCPU-minutes."]}}